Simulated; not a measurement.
{"formula": "CoC4O4·4H2O", "space_group": "C2/c", "property": "magnetic ordering temperature, exchange couplings and magnons", "method": {"name": "r²SCAN+U+rVV10 (U = 2.3 eV on Co) fit to collinear orders' energies, with a classical Monte Carlo", "program": "The DFT code and UppASD 6.0.2", "known_error": "On oxides and fluorides with a U it was mostly too low, and came within a quarter of the measured ordering temperature for 7 of 9 in our first test but only 1 of 11 in a second, where it gave 0.1 to 2 times the measured one, and it was far too high for a ferromagnetic iodide."}, "notes": ["These values belong to the calculated collinear order, which may well not be the real one, and another order would have others.", "The couplings are from the energies of collinear orders, with the relaxed crystal held. 16 runs were made, in cells of up to 84 atoms. The k-meshes have 12 to 24 points.", "The model leaves out anisotropy, which can hold a collinear order against a small gain.", "The Curie–Weiss temperature is much rougher than an ordering temperature, and can have the wrong sign where couplings compete.", "A coupling's neighbours are the number of such pairs that an atom of its first site has, on average.", "With the same couplings, quantum spins S would have mean-field and Curie–Weiss temperatures (S + 1)/S times as large as these classical ones.", "With a U the couplings and magnons may still be too strong. Classical spins order too low, which can hide that in the temperature.", "The remaining notes are on the crystal's structure and ground state.", "In our tests on oxides, the gap in r²SCAN with a U missed measured ones by 0.5 eV on average, and was about as often too wide as too narrow.", "r²SCAN+U+rVV10 can choose the wrong magnetic order, or give one to a crystal that really has none."], "caution": "Some of these results are doubtful; see the notes after them.", "structure": {"cell": {"a": 8.705, "b": 13.461, "c": 6.577, "beta": 99.26}, "sites": [["Co", "4c", 0.25, 0.25, 0], ["H", "8f", 0.1012, 0.2498, 0.6089], ["H", "8f", 0.1374, 0.125, 0.2468], ["H", "8f", 0.1497, 0.0653, 0.0495], ["H", "8f", 0.2027, 0.1517, 0.6238], ["C", "8f", 0.0252, 0.425, 0.9968], ["C", "8f", 0.1168, 0.483, 0.5028], ["O", "8f", 0.0501, 0.3336, 0.9931], ["O", "8f", 0.1205, 0.1312, 0.0979], ["O", "8f", 0.1858, 0.2139, 0.6938], ["O", "8f", 0.2568, 0.4607, 0.5048]], "relaxed_in": "r²SCAN+U+rVV10 (U = 2.3 eV on Co)", "starting_structure": "a measured one from the Crystallography Open Database"}, "values": {"neel_temperature_K": null, "mean_field_temperature_K": null, "curie_weiss_temperature_K": -1.1, "model_keeps_the_order": false, "magnon_bandwidth_meV": null, "mean_spins_with_what_they_induce_μB": {"Co": 3.0}, "chief_couplings": [{"pair": "Co–Co", "distance_Å": 5.02, "neighbours": 2, "spins": "opposed", "J_meV": -0.02}, {"pair": "Co–Co", "distance_Å": 5.86, "neighbours": 2, "spins": "opposed", "J_meV": -0.07}, {"pair": "Co–Co", "distance_Å": 6.58, "neighbours": 2, "spins": "parallel", "J_meV": -0.01}, {"pair": "Co–Co", "distance_Å": 7.49, "neighbours": 4, "spins": "opposed", "J_meV": 0.0}, {"pair": "Co–Co", "distance_Å": 8.02, "neighbours": 2, "spins": "parallel", "J_meV": -0.04}]}, "ground_state": {"method": "r²SCAN+U+rVV10", "program": "dft", "energy_above_hull_meV_per_atom": 148, "magnetic_order": "antiferromagnetic", "kind_of_order_is_decided_in_this_method": false}, "notes_on_the_results": {"notes": ["They are fitted to E = −Σ J e·e over pairs of unit vectors, so a positive J favours parallel spins. There are 7 couplings, out to 8.7 Å, which take in those of longer bonds. Of the couplings, 2 are too small to tell from none, and taken as none. The fit misses the energies by 0.00 meV per spin, where those energies span 0.25 meV per spin. One of the orders lies 0.06 meV per spin below the calculated order.", "All of one atom's couplings add up to: Co +0.10 meV. In such a sum each counts as positive where it favours this order. In the model, parallel spins lie 0.19 meV per spin above this order, with the structure held.", "Cooled in UppASD, the model ends in another collinear order, 0.06 meV per spin below this order. That gain is 52.0% of the cooled state's energy. In that state the Co–Co pairs at 7.49 Å that are opposed in this order have a mean cosine of +1.00, and the Co–Co pairs at 8.02 Å that are parallel in this order have a mean cosine of −1.00.", "In a classical Monte Carlo (UppASD) the cooled state orders at 0.49 K, against 0.82 K in mean field. Since that state isn't the collinear order that was calculated, neither of its temperatures is given as a value.", "The remaining notes are on the crystal's structure and ground state.", "The magnetic order is undecided, since the lowest states are too close to rank with confidence.", "The gap depends on the order: in r²SCAN+U+rVV10 and on the same k-points, another state, with a net moment of 3.0 μB per formula unit, has a gap that is 0.09 eV narrower."]}, "run_times": {"this_property": ["r²SCAN+U+rVV10 single point, 16 runs (spin-polarised): from 9 s (42 atoms, 24 k-points) to 35 s (84 atoms, 18 k-points) on 16 vCPUs (AMD EPYC), summing to 6.1 min.", "UppASD, classical Heisenberg Monte Carlo temperature scan with the model's ground state (2 spins and 12 couplings per cell, supercells of some thousands of spins): 20 s on 16 vCPUs (Intel Xeon).", "Together these used 1.7 vCPU-hours."]}}